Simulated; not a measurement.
{"formula": "As2Te3", "space_group": "C2/m", "property": "the elastic constants, and the bulk, shear and Young's moduli", "method": {"name": "small strains, starting from the crystal as relaxed in vdW-DF3-opt2", "program": "VASP 6.6.1", "run_in": "vdW-DF3-opt2", "as_run": ["VASP strained the relaxed crystal, in vdW-DF3-opt2."], "by_quantity": ["bulk modulus: vdW-DF3-opt2, Hill's mean"], "in_general": "The cell is strained slightly along each independent direction, its atoms are relaxed, and the elastic constants are read from the stresses, in the ground state's own method and magnetic order. The moduli are Hill's means for a dense polycrystal at 0 K. They say how a perfect crystal gives at first, and nothing of when it yields or breaks. Our DFT code, VASP or ABINIT gives the forces and stresses, and our own scripts fit the constants to them. Outside our DFT code they also relax the atoms, and they correct VASP's stress for its cutoff.", "caveats": ["The moduli of chains, molecules or separate atoms can depend strongly on how dispersion forces are treated. In our tests on seven such crystals, rVV10 multiplied r²SCAN's bulk modulus by 1.0 to 2.1, most in a noble gas and least in those with hydrogen bonds."]}, "notes": ["VASP strained the relaxed crystal, in vdW-DF3-opt2.", "The moduli of chains, molecules or separate atoms can depend strongly on how dispersion forces are treated. In our tests on seven such crystals, rVV10 multiplied r²SCAN's bulk modulus by 1.0 to 2.1, most in a noble gas and least in those with hydrogen bonds."], "caution": "Some of these results are doubtful; see the notes after them.", "structure": {"cell": {"a": 14.299, "b": 4.071, "c": 9.851, "beta": 96.3}, "sites": [["As", "4i", 0.1151, 0, 0.4454], ["As", "4i", 0.2992, 0, 0.8595], ["Te", "4i", 0.1232, 0, 0.9611], ["Te", "4i", 0.2811, 0, 0.3404], ["Te", "4i", 0.471, 0, 0.7157]], "relaxed_in": "vdW-DF3-opt2", "starting_structure": "a measured one from the Crystallography Open Database"}, "values": {"bulk_modulus_in_GPa": 32, "shear_modulus_in_GPa": 22, "Young's_modulus_in_GPa": 54}, "notes_on_the_results": {"notes": ["Elastic constants in GPa (atoms relaxed under strains of about 1%, x along a and y in the plane of a and b): C₁₁ = 50.3, C₁₂ = 10.2, C₁₃ = 12.7, C₂₂ = 91.8, C₂₃ = 32.2, C₃₃ = 49.3, C₄₄ = 44.0, C₅₅ = 21.6, C₆₆ = 16.6, C₁₅ = −8.9, C₂₅ = 14.1, C₃₅ = 2.1, C₄₆ = 11.2.", "A polycrystal, by Hill's mean: bulk modulus 31.7 GPa, shear modulus 22.0 GPa, Young's modulus 53.5 GPa, Poisson's ratio 0.22. The crystal is so anisotropic that the mean is only a rough guide, since Reuss's and Voigt's bounds put the shear modulus between 18.4 and 25.5 GPa."]}, "run_times": {"this_calculation": ["The learned potential PET-OMat, finite-difference Hessian to precondition DFT's relaxation, 9 runs (10 atoms): 8 to 10 s each on 4 vCPUs, summing to 86 s.", "VASP, vdW-DF3-opt2 relaxation in a fixed cell for the elastic constants, 9 runs (10 atoms, 1,176 k-points): from 22 min (2 steps) to 58 min (4 steps) on 16 vCPUs, summing to 5.6 h.", "VASP, vdW-DF3-opt2 single point for the elastic constants (10 atoms, 1,176 k-points): 11 min on 16 vCPUs (AMD EPYC).", "Together these used 93 vCPU-hours."]}}